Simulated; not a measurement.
{"formula": "K2VBr4", "space_group": "Cmmm", "property": "electric field gradients and quadrupole couplings", "method": {"name": "r²SCAN+U+rVV10 (U = 1 eV on V)", "program": "dft", "known_error": "In our tests on 74 crystals, none a known magnet or with a U, 83 quadrupole couplings lay typically 10% from the measured ones, but small ones can be far off, and in four salts with nearly degenerate d orbitals Fe's Mössbauer splittings were mostly 1.6 to 3 times too large."}, "notes": ["The gradients are for atoms at rest. Vzz is the tensor's principal value of largest size. A coupling is the size of eQVzz/h, for the isotope's tabulated quadrupole moment Q (Stone, IAEA, INDC(NDS)-0833, 2021). A site's number counts its element's sites in the structure's order.", "The gradients are those of the magnetic state, whose order, uneven filling of the orbitals or slight distortion can give a site a gradient or an asymmetry that the structure's symmetry forbids. Where it makes a site's atoms differ, the largest is given. An NQR line leaves out the hyperfine field of that order, which would split it.", "The remaining notes are on the crystal's structure and ground state.", "In our tests on five chlorides and bromides, the gap in r²SCAN with a U was up to 1.5 eV too narrow.", "r²SCAN+U+rVV10 can choose the wrong magnetic order, or give one to a crystal that really has none."], "caution": "The crystal's structure or ground state is in some doubt; see the notes after the results.", "values": {"sites": {"K": {"Vzz_1e21_V_per_m2": -2.03, "asymmetry": 0.03, "isotope": "39K", "quadrupole_coupling_size_MHz": 2.96, "highest_NQR_line_MHz": 1.48}, "V": {"Vzz_1e21_V_per_m2": -1.15, "asymmetry": 0.56, "isotope": "51V", "quadrupole_coupling_size_MHz": 1.44, "highest_NQR_line_MHz": 0.299}, "Br1": {"Vzz_1e21_V_per_m2": -12.2, "asymmetry": 0.79, "Vzz_axis": "along b", "isotope": "79Br", "quadrupole_coupling_size_MHz": 90.7, "highest_NQR_line_MHz": 49.8}, "Br2": {"Vzz_1e21_V_per_m2": 11.8, "asymmetry": 0.63, "Vzz_axis": "along b (towards a neighbouring V)", "isotope": "79Br", "quadrupole_coupling_size_MHz": 88.3, "highest_NQR_line_MHz": 46.9}}}, "structure": {"cell": {"a": 9.707, "b": 12.631, "c": 4.079}, "sites": [["K", "4e", 0.25, 0.25, 0], ["V", "2c", 0.5, 0, 0.5], ["Br", "4g", 0.3149, 0, 0], ["Br", "4j", 0, 0.2881, 0.5]], "relaxed_in": "r²SCAN+U+rVV10 (U = 1 eV on V)", "starting_structure": "a calculated one, made by putting other elements into a structure from the Materials Project or the Crystallography Open Database and relaxing it with the learned potential PET-OMat"}, "ground_state": {"method": "r²SCAN+U+rVV10", "program": "dft", "energy_above_hull_meV_per_atom": 57, "magnetic_order": "ferromagnetic", "kind_of_order_is_decided_in_this_method": false}, "notes_on_the_results": {"notes": ["By Löwdin's projections, Br1's p orbital along the axis of Vzz holds 1.94 electrons, and the two across it 1.84 each on average; Br2's p orbital along the axis of Vzz holds 1.83 electrons, and the two across it 1.93 each on average. These counts move charge from anions to cations, so they compare only between sites with like neighbours, and to about 0.03 electron. In our tests an imbalance of under 0.2 electron followed the gradient poorly.", "The remaining notes are on the crystal's structure and ground state.", "The magnetic order is undecided, since the lowest states are too close to rank with confidence.", "The gap depends on the order: in r²SCAN+U+rVV10 and on the same k-points, another state, with opposed spins and no net moment, has a gap that is 0.11 eV wider."]}, "run_times": {"this_property": ["r²SCAN+U+rVV10 single point with electric field gradients (7 atoms, 168 k-points, spin-polarised): 76 s on 4 vCPUs (Intel Xeon).", "r²SCAN+U+rVV10 single point (7 atoms, 168 k-points, spin-polarised): 56 s on 4 vCPUs (Intel Xeon).", "Together these used 8.8 vCPU-minutes."]}}